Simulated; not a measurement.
{"formula": "RbGaCl4", "space_group": "Pnma", "property": "Seebeck coefficient against doping and temperature", "of": {"carriers": "electrons"}, "method": {"name": "Boltzmann equation at a constant relaxation time, on r²SCAN's bands with spin–orbit coupling and without rVV10", "program": "The DFT code and BoltzTraP2 26.3.1", "known_error": "In our only tests with gaps over 1 eV in r²SCAN, on three oxides and TiCoSb, whose gaps reach 2.2 eV, it fell short of all 14 measured coefficients, typically by a third. Our checks add no k-points between the lines that a note describes, so a value can occasionally be off by several times what they show, above all where many bands cross near an edge, as in a supercell."}, "notes": ["Each mass is that of one parabolic band with as many electrons and the same conductivity or Seebeck coefficient.", "The values without an axis are for grains of all orientations side by side.", "While one sign of carrier conducts, the coefficient depends on how the relaxation time changes with energy, and not on its length. The second set of values has scattering in proportion to the density of states, which in doped crystals missed measurements by more, nearly always falling short, and sometimes had the wrong sign.", "Doping only moves the Fermi level in the static crystal's bands, which is crude at 10²¹ per cm³. Phonon drag and polarons are left out, and whether the crystal can be so doped or so heated isn't calculated.", "The remaining notes are on the crystal's structure and ground state.", "The gap of a halide in r²SCAN+rVV10 is typically 25 to 35% too narrow, by our tests."], "structure": {"cell": {"a": 10.961, "b": 6.985, "c": 9.237}, "sites": [["Rb", "4c", 0.1835, 0.25, 0.181], ["Ga", "4c", 0.0696, 0.25, 0.6892], ["Cl", "4c", 0.2321, 0.25, 0.5541], ["Cl", "4c", 0.4012, 0.25, 0.9349], ["Cl", "8d", 0.077, -0.0008, 0.8298]], "relaxed_in": "r²SCAN+rVV10", "starting_structure": "a measured one from the Crystallography Open Database"}, "values": {"net_doping_per_cm3": [1e+18, 1e+19, 1e+20, 1e+21], "seebeck_coefficient_microvolt_per_K": {"300 K": [-430, -238, -87, -35], "600 K": [-533, -337, -164, -61], "900 K": [-603, -406, -222, -81]}, "seebeck_coefficient_with_scattering_by_density_of_states_microvolt_per_K": {"300 K": [-378, -188, -43, -26], "600 K": [-464, -268, -91, -31], "900 K": [-520, -324, -138, -37]}, "seebeck_coefficient_by_axis_microvolt_per_K": {"a": {"300 K": [-421, -228, -68, 16], "600 K": [-500, -303, -117, 20], "900 K": [-544, -347, -154, 12]}, "b": {"300 K": [-433, -241, -93, -35], "600 K": [-544, -348, -176, -66], "900 K": [-617, -420, -236, -90]}, "c": {"300 K": [-431, -239, -88, -40], "600 K": [-538, -342, -170, -63], "900 K": [-609, -413, -229, -80]}}, "conductivity_over_relaxation_time_1e18_per_ohm_m_s": {"300 K": [0.045, 0.45, 4.0, 26], "600 K": [0.04, 0.4, 3.6, 25], "900 K": [0.035, 0.35, 3.3, 24]}, "conductivity_over_relaxation_time_by_axis_1e18_per_ohm_m_s": {"a": {"300 K": [0.031, 0.3, 2.4, 3.7], "600 K": [0.024, 0.23, 1.9, 3.6], "900 K": [0.017, 0.16, 1.3, 3.4]}, "b": {"300 K": [0.06, 0.6, 5.6, 45], "600 K": [0.056, 0.56, 5.4, 43], "900 K": [0.052, 0.52, 5.0, 41]}, "c": {"300 K": [0.044, 0.44, 4.0, 30], "600 K": [0.04, 0.4, 3.7, 29], "900 K": [0.036, 0.36, 3.4, 27]}}, "fermi_level_above_the_conduction_band_bottom_eV": {"300 K": [-0.06, 0.0, 0.11, 0.36], "600 K": [-0.19, -0.07, 0.08, 0.36], "900 K": [-0.34, -0.16, 0.04, 0.34]}, "conductivity_mass_in_electron_masses": {"300 K": [0.62, 0.63, 0.7, 1.1], "600 K": [0.7, 0.71, 0.77, 1.1], "900 K": [0.81, 0.81, 0.87, 1.2]}, "seebeck_mass_in_electron_masses": {"300 K": [0.61, 0.61, 0.66, 1.2], "600 K": [0.68, 0.69, 0.75, 1.0], "900 K": [0.78, 0.78, 0.83, 0.95]}, "highest_power_factor_over_relaxation_time_1e10_W_per_m_K2_s": {"300 K": 4.0, "600 K": 12, "900 K": 20}, "doping_at_that_power_factor_per_cm3": {"300 K": 6e+20, "600 K": 5e+20, "900 K": 4e+20}, "seebeck_coefficient_at_that_power_factor_microvolt_per_K": {"300 K": -48, "600 K": -92, "900 K": -132}, "with_a_coefficient_of_at_least_100_microvolt_per_K": {"highest_power_factor_over_relaxation_time_1e10_W_per_m_K2_s": {"300 K": 3.2, "600 K": 12}, "doping_at_that_power_factor_per_cm3": {"300 K": 5e+19, "600 K": 4e+20}, "seebeck_coefficient_at_that_power_factor_microvolt_per_K": {"300 K": -128, "600 K": -101}}, "gap_of_these_bands_eV": 5.2}, "ground_state": {"method": "r²SCAN+rVV10", "program": "dft", "energy_above_hull_meV_per_atom": 0, "magnetic_order": "none"}, "notes_on_the_results": {"notes": ["The bands have a gap of 5.20 eV, against a gap of 5.21 eV without spin–orbit coupling.", "Within 0.3 eV of their bottom, the conduction bands have minima at Γ (one valley).", "The sums count the calculated bands' states within 1.2 eV of the band edges, with BoltzTraP2's limit on the Fermi function's argument (fd._FD_XMAX) set to 60. For the second set, our script finds the mean squared velocity at each energy in bins of 0.005 meV, on up to eight randomly shifted k-meshes.", "BoltzTraP2 interpolated the bands from 178 k-points that symmetry leaves distinct, and misses further points near the edges by about 1 meV. The crystal's lattice planes lie up to 11.0 Å apart, so each k-point near a band edge was put on a line of 12 across the zone, at right angles to those planes. As a check, the sums were repeated with lines of half as many, and with a Fourier series that is smoother from one line to the next, each time with other random shifts. That changes the given tables of Seebeck coefficients and conductivities by 3% or less, with a coefficient's size taken as at least 86 μV/K and at most 500.", "The highest power factor is sought among the dopings of 10¹⁷ to 10²¹ per cm³ that give the coefficient the carriers' own sign, and leave the Fermi level within 0.5 eV of the gap. At 300 and 600 K its coefficient is under 100 μV/K in size, so the carriers' own conduction of heat would leave a poor thermoelectric."]}, "run_times": {"this_property": ["r²SCAN single point (24 atoms, 16 k-points): 22 s on 4 vCPUs (AMD EPYC).", "r²SCAN single point (24 atoms, 60 k-points): 15 s on 16 vCPUs (AMD EPYC).", "r²SCAN single point with band energies (24 atoms, 16 k-points, bands at 40 k-points): 17 s on 16 vCPUs (AMD EPYC).", "r²SCAN single point with band energies (24 atoms, 16 k-points, bands at 4 k-points): 17 s on 4 vCPUs (AMD EPYC).", "r²SCAN+SOC single point with band energies, 3 runs (24 atoms, 16 k-points): from 39 s (bands at 18 k-points) to 2.6 min (bands at 62 k-points) on 16 vCPUs (Intel Xeon), summing to 4.1 min.", "r²SCAN+SOC single point with band energies (24 atoms, 16 k-points, bands at 109 k-points): 7.3 min on 16 vCPUs (Intel Xeon).", "BoltzTraP2, band interpolation and Boltzmann transport, 3 runs (24 atoms, 34 bands): from 19 s (178 irreducible k-points) to 23 s (123 irreducible k-points) on 4 vCPUs (Intel Xeon), summing to 63 s.", "BoltzTraP2, band interpolation and search for valleys (24 atoms, 34 bands, 75 irreducible k-points): 2 s on 4 vCPUs (AMD EPYC).", "Together these used 3.3 vCPU-hours."]}}